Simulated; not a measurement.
{"formula": "Y2MgIr4Ga3", "space_group": "P-4m2", "property": "electric field gradients and quadrupole couplings", "method": {"name": "r²SCAN", "program": "dft", "known_error": "These runs use's own PAW data, which differ from the ground state's."}, "notes": ["The gradients are for atoms at rest. Vzz is the tensor's principal value of largest size. A coupling is the size of eQVzz/h, for the isotope's tabulated quadrupole moment Q (Stone, IAEA, INDC(NDS)-0833, 2021). A site's number counts its element's sites in the structure's order.", "Spin–orbit coupling is left out, which can move the gradients at and beside Ir. In our tests it moved some heavy elements' by next to nothing, and Bi's in Bi₂Se₃ by over half."], "caution": "Some of these results are doubtful; see the notes after them.", "structure": {"cell": {"a": 4.165, "c": 10.477}, "sites": [["Y", "2g", 0, 0.5, 0.2677], ["Mg", "1a", 0, 0, 0], ["Ir", "1c", 0.5, 0.5, 0.5], ["Ir", "1d", 0, 0, 0.5], ["Ir", "2g", 0, 0.5, 0.857], ["Ga", "1b", 0.5, 0.5, 0], ["Ga", "2g", 0, 0.5, 0.6251]], "relaxed_in": "r²SCAN", "starting_structure": "a calculated one from the Alexandria database"}, "values": {"sites": {"Y": {"Vzz_1e21_V_per_m2": 1.33, "asymmetry": 0.44}, "Mg": {"Vzz_1e21_V_per_m2": 0.11, "asymmetry": 0.0, "isotope": "25Mg", "quadrupole_coupling_size_MHz": 0.513, "highest_NQR_line_MHz": 0.154}, "Ir1": {"Vzz_1e21_V_per_m2": 29.4, "asymmetry": 0.0, "Vzz_axis": "along c", "isotope": "191Ir", "quadrupole_coupling_size_MHz": 579, "highest_NQR_line_MHz": 290}, "Ir2": {"Vzz_1e21_V_per_m2": 29.2, "asymmetry": 0.0, "Vzz_axis": "along c", "isotope": "191Ir", "quadrupole_coupling_size_MHz": 577, "highest_NQR_line_MHz": 288}, "Ir3": {"Vzz_1e21_V_per_m2": -14.8, "asymmetry": 0.71, "Vzz_axis": "along c (towards a neighbouring Ga)", "isotope": "191Ir", "quadrupole_coupling_size_MHz": 292, "highest_NQR_line_MHz": 158}, "Ga1": {"Vzz_1e21_V_per_m2": 0.48, "asymmetry": 0.0, "isotope": "69Ga", "quadrupole_coupling_size_MHz": 1.98, "highest_NQR_line_MHz": 0.989}, "Ga2": {"Vzz_1e21_V_per_m2": -3.02, "asymmetry": 0.06, "isotope": "69Ga", "quadrupole_coupling_size_MHz": 12.5, "highest_NQR_line_MHz": 6.25}}}, "ground_state": {"method": "r²SCAN", "program": "dft", "energy_above_hull_meV_per_atom": 38, "magnetic_order": "none"}, "notes_on_the_results": {"notes": ["By Löwdin's projections in the DFT code, Ir1's d orbitals hold 8.12 electrons, and dxy + dx²−y² − (dxz + dyz)/2 − dz² is −0.11, with z along the axis of Vzz; Ir2's d orbitals hold 8.12 electrons, and dxy + dx²−y² − (dxz + dyz)/2 − dz² is −0.12, with z along the axis of Vzz; Ir3's d orbitals hold 8.40 electrons, and dxy + dx²−y² − (dxz + dyz)/2 − dz² is +0.09, with z along the axis of Vzz. These counts move charge from anions to cations, so they compare only between sites with like neighbours, and to about 0.03 electron. A positive imbalance makes Vzz more positive, but uneven p orbitals, which aren't counted, often outweigh it.", "The gradient at Ir1, Ir2 and Ir3 is less sure than the known error says.", "At Y, Mg, Ga1 and Ga2, a coarser mesh of k-points may change the gradient by up to a quarter, or by 0.04 × 10²¹ V/m² where it is small."]}, "run_times": {"this_property": ["r²SCAN single point with electric field gradients (10 atoms, 2,250 k-points): 87 s on 4 vCPUs (Intel Xeon).", "r²SCAN single point with electric field gradients on a coarser k-mesh as a check (10 atoms, 968 k-points): 91 s on 4 vCPUs (Intel Xeon).", "r²SCAN single point (10 atoms, 486 k-points): 32 s on 4 vCPUs (AMD EPYC).", "Together these used 14 vCPU-minutes."]}}